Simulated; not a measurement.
{"formula": "Zr3Te4S2", "space_group": "P3m1", "property": "optical response and colour of a metal", "method": {"name": "r²SCAN+rVV10", "program": "dft", "known_error": "In our tests on 21 metals, its reflectance near 633 nm missed the measured one by 4 percentage points in the median, but by 19 to 28 in copper, TiN and AuAl₂, and in an earlier test by 38 in VN."}, "notes": ["The spectrum is that of independent particles, without local fields or spin–orbit coupling. The free electrons' damping isn't calculated, but taken as 0.1 eV. The transitions between bands are smeared by 0.1 eV, and their lifetimes, which would smooth peaks and dips, are left out.", "A reflectance is a flat surface's at normal incidence, and the colour is that of its mirror reflection in daylight. They and ε are means over polarisations. The film is free-standing and has that mean ε, and the sunlight is AM1.5G. The sphere is far smaller than the wavelength, and a value for a range is a mean over photon energy. The dip is the lowest clear local minimum from 390 to 750 nm, and its place is only rough.", "Local fields would change ε most for light polarised perpendicular to its layers.", "The lowest plasmon is taken as the first energy at which ε₁ rises through zero with an ε₂ under 2, or under 5 if that zero is sharp. The strongest peak of energy loss can lie far higher. Over 8 eV ε₁ often grazes zero, so the plasmon can be many eV wide, and another zero could have counted. Its energy hasn't been tested against measurement."], "caution": "The crystal's structure or ground state is in some doubt; see the notes after the results.", "values": {"unscreened_plasma_energy_of_free_electrons_eV": 1.55, "least_unscreened_plasma_energy_over_polarisations_eV": 0.11, "polarisation_of_plasmon_and_onset": "across c", "lowest_plasmon_eV": 17.87, "interband_onset_eV": null, "reflectance_percent": {"450 nm": 25, "550 nm": 38, "633 nm": 49, "650 nm": 50}, "permittivity_at_633_nm": {"ε1": -0.94, "ε2": 12}, "dip_in_reflectance": {"wavelength_nm": 440, "reflectance_percent": 25}, "interband_ε2": {"0.5 eV": 0.84, "0.75 eV": 5.3, "1 eV": 15, "1.25 eV": 16, "1.5 eV": 13, "2 eV": 11, "3 eV": 5.1, "5 eV": 10}, "plasmonic_quality_−ε1/ε2_at_633_nm": 0.08, "colour_CIELAB": {"L*": 69, "a*": 6, "b*": 19, "C*": 20}, "sunlight_absorbed_by_an_opaque_piece_percent": 60, "daylight_through_a_10_nm_film_percent": 49, "width_of_hyperbolic_range_eV": 0.0, "absorption_of_a_small_sphere_in_water_um2_per_um3": {"400 to 700 nm": 17, "700 to 1350 nm": 3.9}, "mean_interband_ε2_from_800_to_2500_nm": 11}, "structure": {"cell": {"a": 3.878, "c": 19.511}, "sites": [["Zr", "1a", 0, 0, 0], ["Zr", "1a", 0, 0, 0.3197], ["Zr", "1a", 0, 0, 0.6762], ["Te", "1b", "1/3", "2/3", 0.2262], ["Te", "1b", "1/3", "2/3", 0.58], ["Te", "1b", "1/3", "2/3", 0.9038], ["Te", "1c", "2/3", "1/3", 0.413], ["S", "1c", "2/3", "1/3", 0.0648], ["S", "1c", "2/3", "1/3", 0.7409]], "relaxed_in": "r²SCAN+rVV10", "starting_structure": "a calculated one, made by putting other elements into a structure from the Materials Project or the Crystallography Open Database and relaxing it with the learned potential PET-OMat"}, "ground_state": {"method": "r²SCAN+rVV10", "program": "dft", "energy_above_hull_meV_per_atom": 13, "magnetic_order": "none"}, "notes_on_the_results": {"notes": ["The free electrons' plasma energy is 1.55 eV (1.9 across c and 0.1 along c). The plasmon is given for light polarised across c, where the crystal conducts best. That polarisation's ε₁ first rises through zero at 0.44 eV, but with an ε₂ of 6.6 that is too damped to count as a plasmon. The lowest zero that is sharp, or has little loss, is the plasmon at 17.87 eV.", "Up to 8 eV, the mean ε₂ of the transitions between bands has local peaks of 17 at 1.2 eV, 19 at 1.8 eV and 10 at 5.2 eV. For light polarised across c, the ε₂ of the transitions between bands is already over 1 at 0.3 eV, the lowest energy that is looked at, so no onset is given. A clear window, in which it stays under 1 just above the plasmon, is looked for only where the plasmon lies under 5 eV.", "At 633 nm, by axis, ε is −6.0 + 15i across c and 9.3 + 6.1i along c. Depending on the polarisation, it reflects 59% across c and 31% along c, a contrast of 28 points.", "Between 0.5 and 5 eV, a small sphere of it in water absorbs with its most prominent peak at 2.31 eV, where its cross-section for each volume is 24 μm² per μm³ and ε is −0.59 + 6.6i for the polarisation that absorbs most. By 5 eV that cross-section has risen further, to 38. The sphere's plasmon needs ε₁ near −3.5 and a small ε₂.", "From 5.79 eV to 6.82 eV, ε₁ is negative for one polarisation and positive for another, and that is the widest of several such stretches. But to count as hyperbolic it has to be larger in size than ε₂ in both, and no such range is 0.05 eV wide. Within that stretch it comes nearest at 6.16 eV, where ε is −1.7 + 5.2i across c and 1.8 + 5.4i along c.", "The remaining notes are on the crystal's structure and ground state.", "The crystal's relaxation moved far from the starting structure."]}, "run_times": {"this_property": ["r²SCAN+rVV10 single point with independent-particle optics (9 atoms, 288 k-points, 142 bands, k·p interpolation between the k-points): 1.8 min on 4 vCPUs (AMD EPYC)."]}}